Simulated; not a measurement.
{"formula": "Sr3B2S6", "space_group": "C2/c", "property": "point defect", "of": {"defect": "interstitial H"}, "method": {"name": "HSE06 supercell at one k-point, with the atoms held where r²SCAN left them after a search in PBEsol, and corrected for its size", "program": "VASP 6.6.1, with our DFT code for the band gap and the permittivities, and pydefect 0.10.1 for the correction", "known_error": "Hydrogen's levels were 0.09 eV from measured ones on average in eight semiconductors, though in wide gaps it came out deep where a shallow state is also seen."}, "notes": ["Charges from +1 to −1 were calculated, in a supercell of 66 atoms whose images lie 10.2 Å apart. There, at one mean-value k-point, away from Γ, VASP relaxed ten defect structures with PBEsol, and then, with r²SCAN, the best at each charge that the defect held. A relaxation stops, often at its first step in the second functional, once it is predicted to gain under 4 meV more in the first or 8 meV in the second, and that gain is counted. One that runs out of steps may have up to 50 meV left. The size correction (after Kumagai and Oba) uses a static permittivity of 8.8 to 9.2 by axis.", "Only its likeliest places were calculated, so a lower one may have been missed. Only the nearest neighbours are listed, so longer bonds may be left out.", "The remaining notes are on the crystal's structure and ground state.", "The gap in r²SCAN is typically 20 to 30% too narrow, by our tests."], "caution": "Some of these results are doubtful; see the notes after them.", "values": {"host_band_gap_eV": 3.3, "stable_charges": [1, -1], "transition_levels": [{"charges": "+1/-1", "above_valence_band_eV": 1.45, "below_conduction_band_eV": 1.85}]}, "structure": {"cell": {"a": 10.241, "b": 6.646, "c": 15.512, "beta": 102.3}, "sites": [["Sr", "4e", 0, 0.0192, 0.25], ["Sr", "8f", 0.1628, 0.4862, 0.5868], ["B", "8f", 0.1386, 0.3967, 0.8649], ["S", "8f", 0.0744, 0.2027, 0.9294], ["S", "8f", 0.111, 0.3416, 0.3923], ["S", "8f", 0.2218, 0.3069, 0.7801]], "relaxed_in": "r²SCAN", "starting_structure": "a measured one from the Crystallography Open Database"}, "ground_state": {"method": "r²SCAN", "program": "our DFT code", "energy_above_hull_meV_per_atom": 0, "magnetic_order": "none"}, "notes_on_the_results": {"notes": ["VASP then ran HSE06 on four of the defect's structures and on the perfect cell, with the atoms held. Those are the states that were stable in r²SCAN or might become so, and the hybrid hasn't tested any other charge. The valence-band top is the perfect cell's highest level, moved by r²SCAN's step from its k-point to the true top, and the gap of 3.3 eV is HSE06's by our DFT code.", "As the Fermi level rises through the gap, the defect's charge goes from +1 to −1. (+1/−1) lies 1.45 eV above the valence-band top and 1.85 eV below the conduction-band bottom. It takes more than one electron at once (negative U), and there the charge 0 lies 0.97 eV higher.", "Counting from the valence-band top, the study from r²SCAN's energies, in the same gap, has (+1/−1) at 1.43 eV.", "At a charge of +1, it has 1 S at 1.40 Å. At a charge of −1, it has 1 B at 1.23 Å.", "HSE06 often makes so wide a gap too narrow, by a few tenths of an eV or, in the widest, by over 2 eV, so levels may lie further from one edge or both than is given, and one just inside the true gap may be missed."]}, "run_times": {"this_property": ["Our DFT code, r²SCAN single point (22 atoms, 24 k-points): 12 s on 4 vCPUs (AMD EPYC).", "Our DFT code, HSE06 single point with band energies (22 atoms, 30 k-points, bands at 4 k-points): 2.3 min on 32 vCPUs (AMD EPYC).", "Our DFT code, r²SCAN single point with band energies (22 atoms, 36 k-points, bands at 4 k-points): 18 s on 4 vCPUs (AMD EPYC).", "Our DFT code, r²SCAN DFPT Γ-point phonons, permittivity and Born charges with their ground state (22 atoms, 32 k-points, further k-points of its own for the field's response): 81 s on 16 vCPUs (AMD EPYC).", "pydefect, finite-size charge corrections, 20 runs: 2 to 5 s each on 4 vCPUs (AMD EPYC), summing to 59 s.", "Its runs, timed or not, include those on the perfect crystal, and the semilocal search for the defect's structures."]}}